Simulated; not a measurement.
{"formula": "KTi2Se4", "space_group": "P2/m", "property": "band gap", "method": {"name": "HSE06, without phonons or spin–orbit coupling", "program": "dft", "known_error": "In our tests on 44 magnetic insulators of 3d metals, HSE06 missed the measured gap, mostly an edge of absorption, by 0.7 eV on average, and was usually too wide."}, "notes": ["The least direct gap is taken within one spin.", "HSE06 can hold up moments and open a false gap in a compound that is really a metal, as many with one d electron or a mixed valence are.", "Coordinates of k are in the reciprocal axes of the conventional cell.", "The remaining notes are on the crystal's structure and ground state.", "Without a U, r²SCAN+rVV10 can turn an insulating sulfide or selenide with moments into a metal, as r²SCAN did GaV₄S₈ in our tests, though most such metals had no gap in HSE06 either."], "caution": "The crystal's structure or ground state is in some doubt; see the notes after the results.", "values": {"band_gap_eV": 0.44, "gap_type": "indirect", "valence_top_at": "Γ", "conduction_bottom_at": "zone-boundary point k = (0.5, 0.5, 0)", "least_direct_gap_eV": 0.51, "least_direct_gap_at": "zone-boundary point k = (0.5, 0, −0.5)", "sizes_of_the_largest_moments_within_atomic_spheres_μB": {"Ti": 0.73}}, "structure": {"cell": {"a": 6.22, "b": 3.652, "c": 7.986, "beta": 90.48}, "sites": [["K", "1a", 0, 0, 0], ["Ti", "1c", 0, 0, 0.5], ["Ti", "1h", 0.5, 0.5, 0.5], ["Se", "2m", 0.3384, 0, 0.6883], ["Se", "2n", 0.1651, 0.5, 0.311]], "relaxed_in": "r²SCAN+rVV10", "starting_structure": "a calculated one, made by putting other elements into a structure from the Materials Project or the Crystallography Open Database and relaxing it with the learned potential PET-OMat"}, "ground_state": {"method": "r²SCAN+rVV10", "program": "dft", "energy_above_hull_meV_per_atom": 4, "band_gap_eV": 0.0, "magnetic_order": "ferromagnetic", "kind_of_order_is_decided_in_this_method": false}, "notes_on_the_results": {"notes": ["Both edges belong to the majority spin.", "The remaining notes are on the crystal's structure and ground state.", "The magnetic order is undecided, since the lowest states are too close to rank with confidence. DFT often gives a metal weak moments that the real one lacks, so this one's may not be real."]}, "run_times": {"this_property": ["HSE06 single point with band energies, 3 runs (7 atoms, 96 k-points, spin-polarised): from 43 s (bands at 5 k-points) to 2.5 min (bands at 11 k-points) on 16 vCPUs, summing to 4.1 min.", "PBEsol+U single point, 6 runs (7 atoms, 18 k-points, spin-polarised): 10 to 16 s each on 4 vCPUs (Intel Xeon), summing to 73 s.", "PBEsol+U search for the lowest filling of the orbitals (7 atoms, 18 k-points, spin-polarised, light settings): 3.8 min on 4 vCPUs (Intel Xeon).", "Together these used 86 vCPU-minutes."]}}